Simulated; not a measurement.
{"formula": "NaPt3B", "space_group": "P6/mmm", "property": "surface energy and work function", "of": {"face": "(0 0 0 1)", "terminations": ["Na, with 3 Pt at 1.34 Å beneath it as cut", "3 Pt, with NaB2 at 1.42 Å beneath it as cut"]}, "method": {"name": "r²SCAN on a slab", "program": "dft", "known_error": "In our r²SCAN tests, work functions were 0.2 eV too low on average and up to 0.7 (37 faces of 16 crystals), and five elements' mean surface energies within 21% of measurement; compounds' are untested."}, "notes": ["The surface stress is rough: in our test on one face of a metal, it went from 0.8 to 1.9 N/m with the mesh and the thickness.", "The cut breaks 22.4 Na–Pt (3.09 Å), 11.2 Pt–Pt (2.68 Å) and 3.7 Na–Na (2.76 Å) bonds per nm², for the two new faces together.", "The slab's two sides differ, so its energy and stress are their means, and any pair of numbers is in the order of the terminations.", "The slab is bare and stoichiometric. A learned potential (PET-OMat) chose its cut and starting positions, from which r²SCAN relaxed it, with its middle held. A reconstruction may have been missed, and no other thickness was tried.", "The values leave out spin–orbit coupling."], "caution": "The crystal's structure or ground state is in some doubt; see the notes after the results.", "structure": {"cell": {"a": 5.56, "c": 5.523}, "sites": [["Na", "1a", 0, 0, 0], ["Na", "1b", 0, 0, 0.5], ["Pt", "6i", 0.5, 0, 0.2577], ["B", "2c", "1/3", "2/3", 0]], "relaxed_in": "r²SCAN", "starting_structure": "a calculated one from the Materials Project", "slab": {"atoms": 30, "thickness_A": 16.6, "surface_cell": {"a": 5.56, "b": 5.56, "gamma": 120.0}}}, "values": {"mean_surface_energy_J_per_m2": 1.37, "work_function_eV": [3.08, 5.29], "mean_tensile_surface_stress_averaged_over_directions_N_per_m": 1.8, "outer_atoms_move_out_from_slab_middle_A": [{"Na": 0.24}, {"Pt": -0.04}]}, "ground_state": {"method": "r²SCAN", "program": "dft", "energy_above_hull_meV_per_atom": 0, "magnetic_order": "none"}, "notes_on_the_results": {"notes": ["Another cut of this face gives 1.35 J/m².", "The remaining notes are on the crystal's structure and ground state.", "Learned potentials relaxed some other structures of this formula and put them higher, and DFT didn't calculate them, so one may still be lower."]}, "run_times": {"this_property": ["The learned potential PET-OMat, first guess at the structure, which DFT may not use (10 atoms): 8 s on 4 vCPUs (AMD EPYC).", "The learned potential PET-OMat, screening and relaxations of candidate slabs, 3 runs (at most 112 atoms): from 56 s (1 face) to 4.1 min (12 faces) on 16 vCPUs (AMD EPYC), summing to 6.8 min.", "r²SCAN relaxation in a fixed cell, 5 runs (cell with vacuum): from 20 s (30 atoms, 49 k-points, 5 steps) to 1.9 min (60 atoms, 20 k-points, 5 steps) on 16 vCPUs (AMD EPYC), summing to 4.8 min.", "r²SCAN single point, 8 runs: from 22 s (30 atoms, 100 k-points, cell with vacuum) to 1.8 min (60 atoms, 35 k-points, cell with vacuum) on 16 vCPUs (AMD EPYC), summing to 7.4 min.", "r²SCAN single point, 2 runs (10 atoms): 25 s (1,200 k-points) and 99 s (1,400 k-points) on 4 vCPUs (AMD EPYC).", "Together these used 5.2 vCPU-hours.", "These runs were for 5 cuts of its faces together."]}}